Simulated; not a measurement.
{"molecule": "GaEtCl", "what": "The cross section and rate for the ionisation of chloro(ethyl)gallium by electrons, with its polarisability, in the gas", "formula": "C2H5ClGa", "ligands": {"Et": "ethyl"}, "about": "Each species is calculated as one molecule in vacuum, in its lowest form found. Molecules are chosen to fill series, and some have never been made.", "series": ["The ions of MEtCl, in the gas", "The ions of GaClX, in the gas", "The ions of GaEtX, in the gas", "The ions of GaEtₙCl, in the gas", "The ions of GaEt₂₋ₙClₙ, in the gas", "The ions of GaEtClₙ, in the gas"], "method": {"structure": "The lowest form found of the neutral, a doublet, from starts that the learned potential OrbMol-v2 proposed. It was relaxed in ωB97X-D3(BJ), in PySCF.", "cross_section": "The binary-encounter-Bethe (BEB) model of Kim and Rudd (Phys. Rev. A 50, 3954), a formula with no fitted constant, on the binding and kinetic energies of Hartree–Fock orbitals from PySCF 2.15.1. Those are in def2-TZVP. The level with the largest share (99%) of the orbital that ωB97X-D3(BJ)'s ion lacks is moved to ωB97M-V's vertical ionisation energy, as is any that lies above that, and the others keep Hartree–Fock's energies, which are often too deep. The rates depend strongly on those levels, so they're rougher than the peak. It's the total over all the ions that a collision gives, but leaves out excitation followed by autoionisation. Orbitals of like energies are listed together. Atoms beyond Ne have that basis uncontracted, and SBKJC core potentials, after Huo and Kim (Chem. Phys. Lett. 319, 576). Ionisation from those cores is left out.", "on_G₀W₀'s_levels": "The same sum, on ωB97X-D3(BJ)'s orbitals in that basis, with their binding energies from PySCF's G₀W₀ (density-fitted, by analytic continuation), and with no level moved. Each estimates a band of the photoelectron spectrum, without spin–orbit coupling, though beyond about 20 eV a real band often breaks up into satellites. Levels that DFT puts deeper than 40 eV only keep DFT's energies, and are marked so. A level's make-up is Löwdin's, in the free atoms' orbitals. Each spin has levels of its own, which only roughly stand for the ion's multiplets.", "dipole_and_polarisability": "ωB97M-V without its VV10 term, in PySCF, with all electrons in x2c-TZVPPall and diffuse functions. The polarisability is the electronic part alone, from the dipole in small static fields."}, "checks_against_measurements": ["On 13 measured peak cross sections of main-group molecules (etchants, CO2 and halides of Si, Ga, Ge and Sn), BEB on Hartree–Fock's levels is off by a mean of 1.54 Å² (20.6%), and it misses the limits that were set beforehand (20% in values, 50% in their differences, and 85% of those with the right sign). Its mean signed error is -9.8%, and its largest is 3.71 Å². Its differences between related molecules are 38% off, and 10 of the 11 that are clearly not zero have the right sign. On those 13, BEB on G₀W₀'s levels is off by 22.7%, and misses the limits too. On 7 more (alcohols, oxides of nitrogen and C2H2), which are too few to judge, the two are off by 12.5% and 20.6%, or 16.1% and 19.5% with a rough value for SiMe4.", "The rates, and the cross sections away from the peak, aren't checked.", "On 240 measured photoelectron bands up to 20 eV, of 50 small closed-shell molecules with no metal (matched in order), G₀W₀ is off by a mean of 0.24 eV (1.6%) and at most 1.0 eV, which passes the limit of 3% that was set beforehand. On 58 measured first bands of closed shells, many with heavy atoms, G₀W₀ is off by a mean of 0.15 eV (1.3%) and at most 0.5 eV, which passes the limit of 3% that was set beforehand. Radicals' aren't checked.", "On 16 measured polarisabilities (of hydrides, halides, three metallocenes and OsO4), ωB97M-V is off by a mean of 0.31 Å³ (3.6%), which passes the limit of 6% that was set beforehand, as do its trends. It had no case like this one, so this counts as unchecked."], "vertical_ionisation_energy_eV": {"ωB97M-V": 7.86, "PBE0-D3(BJ)": 7.84, "r²SCAN-D4": 7.88, "B2GP-PLYP-D3(BJ)": 7.81, "CCSD(T)": 7.85}, "Hartree–Fock_orbitals_[binding_eV,kinetic_eV,electrons]": [[8.5, 25.8, 1, "moved to the ionisation energy"], [10.7, 29.7, 1], [11.8, 29.6, 1], [12.0, 23.0, 3], [12.2, 24.7, 1], [13.7, 28.1, 2], [14.2, 25.6, 1], [14.4, 31.5, 2], [14.9, 26.1, 1], [16.1, 23.9, 1], [16.6, 24.3, 3], [22.9, 34.9, 2], [27.8, 38.6, 2], [28.4, 29.0, 2], [32.4, 348.1, 10], [123.6, 166.7, 6], [179.6, 88.6, 2], [305.6, 435.9, 4]], "BEB_cross_section_Å²": {"8 eV": 0.0178, "10 eV": 0.292, "12 eV": 0.632, "15 eV": 1.97, "20 eV": 4.74, "30 eV": 8.41, "50 eV": 11.3, "70 eV": 11.9, "100 eV": 11.5, "200 eV": 9.06, "500 eV": 5.42, "1000 eV": 3.35}, "its_peak": {"eV": 71, "Å²": 11.9}, "BEB_rate_coefficient_for_Maxwellian_electrons_m³_per_s": {"kT = 2 eV": {"value": 4.4e-16, "with_the_methods'_highest_and_lowest_ionisation_energies": [4.3e-16, 4.5e-16]}, "kT = 3 eV": {"value": 3e-15, "with_the_methods'_highest_and_lowest_ionisation_energies": [2.9e-15, 3e-15]}, "kT = 5 eV": {"value": 1.8e-14, "with_the_methods'_highest_and_lowest_ionisation_energies": [1.7e-14, 1.8e-14]}, "kT = 10 eV": {"value": 8.6e-14, "with_the_methods'_highest_and_lowest_ionisation_energies": [8.6e-14, 8.7e-14]}}, "on_G₀W₀'s_levels": {"G₀W₀_levels_[binding_eV,kinetic_eV,electrons,make-up]": [[8.0, 28.8, 1, "34% Ga 4p, 26% Ga 4s"], [10.5, 31.6, 1, "37% C 2p, 32% Cl 3p"], [11.1, 30.3, 1, "58% Cl 3p, 22% C 2p"], [11.3, 23.8, 3, "93% Cl 3p"], [11.5, 26.2, 1, "69% Cl 3p"], [13.0, 28.9, 2, "52% C 2p, 46% H 1s"], [13.5, 30.5, 3, "55% C 2p"], [14.0, 28.0, 1, "37% C 2p, 24% Cl 3p"], [15.1, 24.1, 1, "53% C 2p"], [15.6, 24.9, 3, "59% C 2p, 25% H 1s"], [20.5, 37.9, 2, "38% C 2s, 36% H 1s"], [24.1, 82.1, 2, "38% C 2s"], [24.6, 104.1, 2, "42% Cl 3s, 23% Ga 3d"], [26.4, 249.8, 2, "72% Ga 3d, 24% Cl 3s"], [26.6, 344.7, 8, "97% Ga 3d"], [105.6, 165.6, 6, "100% Ga 3p", "DFT's"], [156.4, 87.9, 2, "99% Ga 3s", "DFT's"], [279.7, 435.5, 4, "99% C 1s", "DFT's"]], "BEB_cross_section_Å²": {"8 eV": 0.00206, "10 eV": 0.249, "12 eV": 0.755, "15 eV": 2.36, "20 eV": 5.42, "30 eV": 9.4, "50 eV": 12.4, "70 eV": 12.9, "100 eV": 12.4, "200 eV": 9.84, "500 eV": 5.93, "1000 eV": 3.68}, "its_peak": {"eV": 70, "Å²": 12.9}, "BEB_rate_coefficient_for_Maxwellian_electrons_m³_per_s": {"kT = 2 eV": 4.7e-16, "kT = 3 eV": 3.3e-15, "kT = 5 eV": 2e-14, "kT = 10 eV": 9.7e-14}, "agreement": "Its first level, at 7.98 eV, is 2% above ωB97M-V's vertical ionisation energy. Its peak is 9% above that on Hartree–Fock's levels, and its rate at kT = 3 eV is 12% above theirs."}, "in_ωB97M-V": {"dipole_moment_D": 2.87, "mean_polarisability_Å³": 11.3}, "atoms_in_ωB97X-D3(BJ)_Å": "Ga 0.000 0.000 0.000; C -1.739 2.000 1.291; C -1.128 1.667 -0.069; H -2.402 1.205 1.640; H -0.969 2.135 2.053; H -2.327 2.923 1.237; H -0.458 2.458 -0.422; H -1.886 1.519 -0.842; Cl 0.622 -0.580 2.010", "run_times": ["ωB97X-D3(BJ) relaxations of a neutral species, with its vibrations, and its single points in four functionals and with spin–orbit coupling, and its ions at that structure, its Hartree–Fock orbitals and its dipole in small fields, in PySCF (9 atoms): 657 s on 4 vCPUs (AMD EPYC).", "ωB97X-D3(BJ) single points of a neutral and its cation, with the neutral's Hartree–Fock orbitals and G0W0 levels, in PySCF (9 atoms): 90 s on 4 vCPUs (AMD EPYC)."]}